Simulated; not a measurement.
{"material": "I4₁md TaP(001) on P6₃/mmc AuSn(10-11)", "family": "joints between two conductors", "design": {"substrate": "AuSn", "film": "TaP", "fit": 1}, "method": "One abrupt interface between two stoichiometric slabs in vacuum, at 0 K, with the film strained to the substrate. Indices are on the axes of each space group's standard setting. Each crystal was relaxed beforehand in r²SCAN+rVV10 in VASP. The learned potential PET-MAD ranked its faces and endings, and with D3 chose the arrangement, and but for magnetic metals and some other magnets set the film's thinning and inner displacements and each slab's far face, which DFT holds as they are. On earlier builds of our DFT code (PAW, 480 eV, dipole correction), r²SCAN+rVV10 first relaxed up to 6 Å on each side of the interface, and the same atoms of each slab alone, for up to three pairs of endings. The reported pair is the one that then had the highest work of separation less the cost of its two cuts, which is the potential's less what the bare slabs gain in DFT. The (001) of TaP is cut with its metal outermost. Wherever its bare slab's outer plane isn't yet wholly of P, the method starts that slab again with its outer bilayer slid and turned over, so that each Ta lies over an atom of P in the next bilayer, and each P over one of Ta. The film is then joined to the substrate again. PET-MAD, with D3, tries 48 placings of the two relaxed slabs as rigid bodies, and r²SCAN+rVV10 relaxes the best. That cell ends 0.47 J/m² above the first, so the first is reported. In the reported joined cell, TaP's outer plane is still wholly of Ta. The other bare slab is the search's own, and may not be its lowest.", "check_against_measurements": {"summary": "The works were compared with published values for 30 pairs. The 6 pairs of solid elements, whose values rest on estimated surface energies, were 0.27 J/m² off (root mean square), but the 24 of a metal on a carbide, nitride or boride, mostly measured as liquid drops and then raised by 28% (the median by which the solid metals' calculated surface energies exceed their liquids' measured surface tensions), were 1.3 J/m² too high on average, and their differences hardly beat predicting none (1.15 against 1.26 J/m²). The work functions of 41 faces, nearly all of elements, were 0.31 eV off, and 0.11 eV too low on average. Works between other compounds, and the distance, are unchecked. About a fifth of the library was added after this comparison: most of its magnets, ordered alloys and semimetals, every crystal of over 24 atoms, and those with Pr, Nd or a noble gas.", "properties": {"work of separation": {"bar": "missed, with an error in a change of 1.18 J/m², against a bar of 0.45 and 1.44 for predicting no change", "least_change_taken_as_resolved": "1.45 J/m²"}, "contact potential": {"bar": "missed, with an error in a change of 0.41 eV, against a bar of 0.30 and 0.82 for predicting no change", "least_change_taken_as_resolved": "0.45 eV"}}}, "warnings": ["Nothing tests how far the two crystals would react in time, or whether this interface could be grown. Other faces, endings or oxygen contents can give very different values."], "caution": "Some of these results are doubtful; see the notes after them.", "substrate": {"formula": "AuSn", "space_group": "P6_3/mmc", "lattice_lengths_A": [4.334, 4.334, 5.586], "face": "(10-11)", "cells_in_the_ending": 1, "outer_planes_before_relaxing": "AuSn, Sn at 0.5 Å, Au at 1.8 Å", "on_the_relaxed_bare_face": "each element's outermost atom lies at a depth of 0.0 Å for Sn and 0.3 Å for Au", "bare_work_function_eV": 4.4}, "film": {"formula": "TaP", "space_group": "I4_1md", "lattice_lengths_A": [3.318, 3.318, 11.35], "face": "(001)", "cells_in_the_ending": 1, "outer_planes_before_relaxing": "Ta, P at 0.9 Å, Ta at 2.8 Å", "on_the_relaxed_bare_face": "each element's outermost atom lies at a depth of 0.0 Å for P and 0.9 Å for Ta", "note": "The lattice lengths are the unstrained crystal's, and the bare levels the strained film's.", "bare_work_function_eV": 4.44}, "fit": "8 cells of TaP(001) on 3 of AuSn(10-11), with [110] along [1-10-1], in 87.5 Å² and 128 atoms; the film is strained by +1.4% and −2.0% in the plane and +0.5% along its normal", "values": {"work_of_separation_J_per_m2": 1.62, "shortest_distance_across_A": 2.8, "contact_potential_eV": 0.03}, "standard_errors": {"work_of_separation_J_per_m2": 0.02, "shortest_distance_across_A": 0.03, "contact_potential_eV": 0.11}, "definitions": {"work_of_separation_J_per_m2": "The energy to part the interface into two relaxed slabs, with the film still strained.", "shortest_distance_across_A": "The shortest distance between an atom of the substrate and one of the film.", "contact_potential_eV": "The film's work function less the substrate's, on the bare faces that join.", "standard_errors": "Rough allowances for tied endings, a field in a slab, charge in r²SCAN's bands or a semimetal's gap on the k-mesh. They aren't statistical, and leave out the method's own error."}, "search": ["the learned potential PET-MAD, with D3's dispersion, relaxed 32 placings of 2 pairs of endings, and has a work of separation of 3.38 J/m² for this one, against its own bare slabs", "AuSn ends, before relaxing and in one cell of its face, in AuSn, Sn at 0.5 Å, Au at 1.8 Å", "TaP ends, before relaxing and in one cell of its face, in Ta, P at 0.9 Å, Ta at 2.8 Å"], "other_endings": ["ranked 0.02 J/m² behind, before the first pair was started again, was the pair with AuSn ending in Au, AuSn at 1.4 Å, Sn at 1.8 Å", "only the first pair of endings was started again, so the others' values aren't given", "another pair of endings tied with the first, in that ranking or in the potential's alone"], "bonding": "shortest distance across 2.80 Å (Ta–Au, the film's atom first); contacts within 1.17 times their covalent radii and 0.7 Å of both atoms' shortest: Ta–Au 9.1 per nm² at 2.80–3.12 Å, Ta–Sn 16.0 per nm² at 2.82–3.52 Å", "structure": {"cell_A": [[-6.501, -6.73, 0.0], [6.501, -6.73, 0.0], [0.0, 0.0, 38.4]], "symbols": "Au Sn Au Sn Au Sn Au Sn Au Sn Au Sn Au Sn Au Sn Au Sn Au Sn Au Sn Au Sn Au Sn Au Sn Au Sn Au Sn Au Sn Au Sn Au Sn Au Sn Au Sn Au Sn Au Sn Au Sn P Ta P Ta P Ta P Ta P Ta P Ta P Ta P Ta P Ta P Ta P Ta P Ta P Ta P Ta P Ta P Ta P Ta P Ta P Ta P Ta P Ta P Ta P Ta P Ta P Ta P Ta P Ta P Ta P Ta P Ta P Ta P Ta P Ta P Ta P Ta P Ta P Ta P Ta P Ta P Ta", "substrate_atoms": 48, "positions_from_the_learned_potential_A": [[4.33, -8.03, 6.71], [-0.0, -5.54, 7.51], [-2.17, -3.86, 7.82], [-0.0, -2.07, 8.16], [-2.17, -6.19, 9.41], [-2.17, -3.68, 10.74], [0.0, -1.84, 10.95], [4.33, -6.71, 11.19], [0.0, -4.19, 12.51], [0.07, -1.61, 13.74], [0.21, -6.21, 14.42], [-2.21, -4.77, 14.19], [4.35, -8.86, 15.17], [-0.43, -6.32, 17.14], [-2.4, -4.4, 16.93], [-0.39, -2.47, 17.28], [-4.34, -8.03, 6.71], [4.33, -5.54, 7.51], [2.17, -3.86, 7.82], [-2.17, -8.8, 8.16], [2.16, -6.19, 9.41], [2.17, -3.68, 10.74], [-2.17, -8.57, 10.95], [-4.34, -6.71, 11.19], [-2.17, -10.92, 12.51], [-2.23, -8.34, 13.75], [4.12, -6.21, 14.42], [2.17, -4.14, 14.46], [2.17, -2.64, 16.82], [4.76, -6.31, 17.15], [2.16, -5.73, 16.94], [-1.77, -9.2, 17.28], [-0.0, -8.03, 6.71], [-4.33, -5.54, 7.51], [0.0, -10.59, 7.82], [2.17, -8.8, 8.16], [-0.0, -12.92, 9.41], [0.0, -10.41, 10.74], [2.17, -8.57, 10.95], [-0.0, -6.71, 11.19], [2.17, -10.92, 12.51], [2.17, -8.16, 13.65], [-4.33, -6.68, 14.14], [0.05, -11.51, 14.19], [-0.01, -8.86, 15.18], [-4.33, -6.33, 16.86], [0.24, -11.13, 16.93], [2.17, -9.09, 16.94], [3.81, -9.36, 31.69], [-1.06, -4.31, 30.77], [-2.69, -4.3, 28.82], [-1.06, -2.62, 27.83], [-1.07, -4.3, 25.97], [3.81, -9.35, 25.02], [-1.08, -2.62, 23.11], [-2.71, -4.3, 22.16], [3.74, -9.33, 20.26], [2.17, -7.58, 19.34], [0.56, -12.72, 31.69], [-4.31, -7.68, 30.77], [0.56, -0.94, 28.82], [-4.31, -5.98, 27.83], [-4.32, -7.67, 25.97], [0.55, -12.71, 25.02], [-4.32, -5.98, 23.12], [0.56, -0.94, 22.18], [0.6, -12.74, 20.26], [-1.04, -11.04, 19.47], [3.81, -5.99, 31.69], [5.44, -7.68, 30.77], [3.81, -7.67, 28.82], [5.44, -5.98, 27.83], [5.43, -7.67, 25.97], [3.81, -5.98, 25.02], [5.43, -5.98, 23.11], [3.79, -7.66, 22.18], [3.78, -5.94, 20.31], [2.17, -4.29, 19.33], [0.56, -5.99, 31.69], [2.19, -7.68, 30.77], [0.56, -7.67, 28.82], [2.19, -5.98, 27.83], [2.18, -7.67, 25.97], [0.55, -5.98, 25.02], [2.18, -5.98, 23.13], [0.57, -7.66, 22.18], [0.56, -5.94, 20.31], [-1.12, -4.31, 19.47], [0.56, -9.36, 31.69], [2.19, -11.04, 30.77], [0.56, -11.03, 28.82], [2.19, -9.35, 27.83], [2.18, -11.03, 25.97], [0.55, -9.35, 25.02], [2.18, -9.35, 23.11], [0.57, -11.03, 22.15], [0.6, -9.33, 20.26], [-1.06, -7.65, 19.54], [-2.69, -9.36, 31.69], [-1.06, -11.04, 30.77], [3.81, -4.3, 28.82], [-1.06, -9.35, 27.83], [-1.07, -11.03, 25.97], [-2.7, -9.35, 25.02], [-1.06, -9.35, 23.11], [3.8, -4.3, 22.2], [-2.71, -9.37, 20.31], [-4.33, -7.74, 19.34], [0.56, -2.63, 31.69], [2.19, -4.31, 30.77], [0.56, -4.3, 28.82], [2.19, -2.62, 27.83], [2.18, -4.3, 25.97], [0.55, -2.62, 25.02], [2.18, -2.62, 23.13], [0.56, -4.3, 22.2], [0.55, -2.64, 20.31], [5.41, -7.65, 19.54], [-2.69, -5.99, 31.69], [-1.06, -7.68, 30.77], [-2.69, -7.67, 28.82], [-1.06, -5.98, 27.83], [-1.07, -7.67, 25.97], [-2.7, -5.98, 25.02], [-1.08, -5.98, 23.11], [-2.71, -7.67, 22.18], [-2.76, -6.01, 20.26], [2.17, -11.04, 19.28]], "relaxed_positions_A": [[4.33, -8.03, 6.71], [-0.0, -5.54, 7.51], [-2.17, -3.86, 7.82], [-0.0, -2.07, 8.16], [-2.17, -6.19, 9.41], [-2.17, -3.68, 10.74], [0.0, -1.84, 10.95], [4.33, -6.71, 11.19], [0.0, -4.19, 12.51], [0.1, -1.61, 13.77], [0.23, -6.17, 14.45], [-2.19, -4.67, 14.2], [4.38, -8.8, 15.24], [-0.37, -6.36, 17.25], [-2.4, -4.43, 16.96], [-0.39, -2.46, 17.38], [-4.34, -8.03, 6.71], [4.33, -5.54, 7.51], [2.17, -3.86, 7.82], [-2.17, -8.8, 8.16], [2.16, -6.19, 9.41], [2.17, -3.68, 10.74], [-2.17, -8.57, 10.95], [-4.34, -6.71, 11.19], [-2.17, -10.92, 12.51], [-2.26, -8.34, 13.77], [4.1, -6.17, 14.46], [2.17, -4.06, 14.46], [2.17, -2.68, 16.9], [4.72, -6.36, 17.25], [2.17, -5.66, 16.89], [-1.77, -9.19, 17.38], [-0.0, -8.03, 6.71], [-4.33, -5.54, 7.51], [0.0, -10.59, 7.82], [2.17, -8.8, 8.16], [-0.0, -12.92, 9.41], [0.0, -10.41, 10.74], [2.17, -8.57, 10.95], [-0.0, -6.71, 11.19], [2.17, -10.92, 12.51], [2.17, -8.18, 13.69], [-4.33, -6.59, 14.15], [0.02, -11.4, 14.2], [-0.04, -8.8, 15.24], [-4.33, -6.35, 16.88], [0.24, -11.16, 16.96], [2.17, -9.12, 16.95], [3.81, -9.37, 31.78], [-1.07, -4.33, 30.86], [-2.7, -4.32, 28.91], [-1.07, -2.63, 27.93], [-1.08, -4.32, 26.06], [3.8, -9.36, 25.12], [-1.08, -2.63, 23.2], [-2.72, -4.32, 22.23], [3.73, -9.36, 20.33], [2.17, -7.58, 19.36], [0.56, -12.74, 31.78], [-4.32, -7.69, 30.86], [0.56, -0.95, 28.91], [-4.32, -6.0, 27.93], [-4.33, -7.68, 26.06], [0.55, -12.73, 25.12], [-4.33, -5.99, 23.2], [0.56, -0.95, 22.26], [0.61, -12.75, 20.33], [-1.05, -11.05, 19.53], [3.81, -6.01, 31.78], [5.43, -7.69, 30.86], [3.81, -7.68, 28.91], [5.43, -6.0, 27.93], [5.43, -7.68, 26.06], [3.8, -6.0, 25.12], [5.43, -6.0, 23.2], [3.78, -7.68, 22.25], [3.77, -5.95, 20.37], [2.17, -4.3, 19.34], [0.56, -6.01, 31.78], [2.18, -7.69, 30.86], [0.56, -7.68, 28.91], [2.18, -6.0, 27.93], [2.17, -7.68, 26.06], [0.55, -6.0, 25.12], [2.17, -6.0, 23.22], [0.56, -7.68, 22.25], [0.58, -5.95, 20.37], [-1.11, -4.32, 19.53], [0.56, -9.37, 31.78], [2.18, -11.05, 30.86], [0.56, -11.05, 28.91], [2.18, -9.36, 27.93], [2.17, -11.04, 26.06], [0.55, -9.36, 25.12], [2.17, -9.37, 23.21], [0.56, -11.05, 22.23], [0.62, -9.36, 20.33], [-1.06, -7.68, 19.66], [-2.7, -9.37, 31.78], [-1.07, -11.05, 30.86], [3.81, -4.32, 28.91], [-1.07, -9.36, 27.93], [-1.08, -11.04, 26.06], [-2.7, -9.36, 25.12], [-1.07, -9.36, 23.2], [3.79, -4.31, 22.28], [-2.72, -9.39, 20.39], [-4.33, -7.77, 19.37], [0.56, -2.64, 31.78], [2.18, -4.33, 30.86], [0.56, -4.32, 28.91], [2.18, -2.63, 27.93], [2.17, -4.32, 26.06], [0.55, -2.63, 25.12], [2.17, -2.63, 23.22], [0.55, -4.31, 22.28], [0.56, -2.66, 20.39], [5.41, -7.68, 19.66], [-2.7, -6.01, 31.78], [-1.07, -7.69, 30.86], [-2.7, -7.68, 28.91], [-1.07, -6.0, 27.93], [-1.08, -7.68, 26.06], [-2.7, -6.0, 25.12], [-1.08, -6.0, 23.2], [-2.71, -7.68, 22.26], [-2.76, -6.02, 20.33], [2.17, -11.07, 19.29]], "largest_force_eV_per_A": 0.023}, "notes_on_the_results": {"warnings": ["TaP has few states at its Fermi level, which its faces, strain or doping can therefore move, and it's calculated without spin–orbit coupling.", "The joined cell has rearranged, moving an atom of Au in AuSn by 1.4 Å, and another search could end elsewhere.", "Alone, the slab of AuSn has rearranged, moving an atom of Au by 2.3 Å. Its bare levels are that slab's, and the work is measured against it.", "Alone, the slab of TaP has rearranged, moving an atom of Ta by 2.0 Å. Its bare levels are that slab's, and the work is measured against it.", "The new slab is one more start, and not a search of the face's reconstructions, and the second joined cell is one more placing. A lower joined cell would have a higher work, and could have another line-up and dipole. The comparison with measurements had each search's own bare slabs and joined cell, so it doesn't test a work that is found this way.", "The pairs of endings were ranked before this one was started again, and another could come first if it were too. The standard errors don't allow for that."]}, "run_times": ["structure search with the learned potential PET-MAD and D3 (128 atoms): 190 s on 16 vCPUs (Intel Xeon).", "r²SCAN+rVV10 relaxation of a slab in our DFT code, 5 runs (48 to 128 atoms): 57 to 329 s each on 16 vCPUs (AMD EPYC, Intel Xeon).", "r²SCAN+rVV10 single point of a slab in our DFT code, 2 runs (128 atoms): 329 to 406 s each on 60 vCPUs (AMD EPYC).", "r²SCAN+rVV10 single point of a slab in our DFT code, 3 runs (48 to 80 atoms): 79 to 532 s each on 16 vCPUs (AMD EPYC, Intel Xeon).", "r²SCAN+rVV10 single point of a slab in our DFT code, 2 runs (128 atoms): 213 to 220 s each on 32 vCPUs (AMD EPYC).", "r²SCAN+rVV10 single point of a slab in our DFT code, 3 runs (48 to 80 atoms): 116 to 203 s each on 16 vCPUs (AMD EPYC, Intel Xeon).", "r²SCAN+rVV10 relaxation of a slab in our DFT code (80 atoms): 216 s on 8 vCPUs (AMD EPYC).", "search of a film's placings with the learned potential PET-MAD and D3 (128 atoms): 56 s on 16 vCPUs (Intel Xeon).", "r²SCAN+rVV10 relaxation of a slab in our DFT code (128 atoms): 257 s on 16 vCPUs (AMD EPYC)."]}